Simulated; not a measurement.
{"formula": "TiTaFeRu", "space_group": "P4mm", "property": "Mössbauer parameters", "of": {"nucleus": "99Ru"}, "method": {"name": "r²SCAN", "program": "dft", "known_error": "In our tests its isomer shifts missed 11 measured ones by 0.06 mm/s on average, of a range of 1.9."}, "notes": ["The parameters are for atoms at rest. Velocities are for the γ ray of 89.4 keV. The coupling is eQVzz, for the excited level's tabulated quadrupole moment Q of +231 mb (Stone, IAEA, INDC(NDS)-0833, 2021).", "The hyperfine field rests on the calculated magnetic order, leaves out its orbital and dipolar parts, which can be as large, and isn't given as a value. In our tests on two oxides, with parallel spins, it was 0.9 and 2.9 times the measured one.", "The isomer shift is against Ru metal, from the density at the nucleus by a straight line that is fitted to the measured shifts of 11 sites. Four of those are complex ions, which we calculated in salts of our own choice. We haven't compared this nucleus's calculated couplings with measured ones.", "Spin–orbit coupling is left out, which can move the gradients at and beside Ta. In our tests it moved some heavy elements' by next to nothing, and Bi's in Bi₂Se₃ by over half.", "The gradients are those of the magnetic state, whose order, uneven filling of the orbitals or slight distortion can give a site a gradient or an asymmetry that the structure's symmetry forbids.", "The remaining notes are on the crystal's structure and ground state.", "r²SCAN puts the magnetic metals Cr, Fe and Co too low in energy beside many of their compounds, so one that has been made can seem unstable, most of all where that element is among its competing phases.", "r²SCAN can give a metal moments that are too large, or that the real one lacks, and can choose the wrong order."], "values": {"sites": {"Ru": {"isomer_shift_mm_per_s": 0.05, "quadrupole_coupling_mm_per_s": 0.05, "Vzz_1e21_V_per_m2": 0.67, "asymmetry": 0, "Vzz_axis": "along c", "contact_hyperfine_field_T": null}}}, "structure": {"cell": {"a": 3.072, "c": 6.134}, "sites": [["Ti", "1a", 0, 0, 0], ["Ta", "1a", 0, 0, 0.4835], ["Fe", "1b", 0.5, 0.5, 0.2397], ["Ru", "1b", 0.5, 0.5, 0.7462]], "relaxed_in": "r²SCAN", "starting_structure": "a calculated one from the Alexandria database"}, "ground_state": {"method": "r²SCAN", "program": "dft", "energy_above_hull_meV_per_atom": 65, "magnetic_order": "ferromagnetic"}, "notes_on_the_results": {"notes": ["At Ru the calculation gives a contact hyperfine field of −4.3 T, counted as positive along the crystal's net spin moment.", "By Löwdin's projections, Ru's d orbitals hold 7.40 electrons, and dxy + dx²−y² − (dxz + dyz)/2 − dz² is +0.01, with z along the axis of Vzz. These counts move charge from anions to cations, so they compare only between sites with like neighbours, and to about 0.03 electron. A positive imbalance makes Vzz more positive, but uneven p orbitals, which aren't counted, often outweigh it."]}, "run_times": {"this_property": ["r²SCAN single point with electric field gradients, 2 runs (4 atoms, spin-polarised): 60 s (6,498 k-points) and 2.3 min (16,848 k-points) on 16 vCPUs (AMD EPYC).", "r²SCAN single point (4 atoms, 3,600 k-points, spin-polarised): 99 s on 4 vCPUs (AMD EPYC).", "Together these used 60 vCPU-minutes."]}}